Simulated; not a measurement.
{"subject": "A step of wet etching: the Si–H bond of Si(OSiH₃)(SiH₃)₂–H, attacked in water by OH⁻ with N(CH₃)₄⁺, with 3 further water molecules", "context": "The cluster is a free molecule that stands for one site of silicon's native oxide, with no lattice to hold it. The etchant is met in concentrated TMAH. Clusters and etchants are crossed systematically, so this needn't be a workable etch, and one step's rate isn't a film's etch rate.", "cluster_smiles": "[SiH3]O[Si:1]([SiH3])([SiH3])[H:2]", "etchant_smiles": "[OH-:3].C[N+](C)(C)C", "numbered_atoms": "1 is the centre, 2 leaves it, and 3 or an atom like it attacks. Protons on N, O, S and halogens are free to move, so the names are of the starting forms.", "total_charge": 0, "method": {"search": "A learned potential (OrbMol-v2), with a correction for the solvent that we fitted to DFT, searched at random for the complexes, intermediates and saddles, with protons passing directly or by way of the other molecules. It kept only paths on which the named etchant breaks the named bond, though a water may bind the centre too, and which leave the cluster's other bonds whole. So an attack by another of the molecules, on another bond or on a capping group may be faster. Most of that search ran on a quicker network that we taught to copy the potential, which then refined the lowest. All structures are closed shells, so no path by way of radicals, or of the solid's own electrons and holes, was searched.", "structures_and_vibrations": "B3LYP-D4 in PySCF, in a C-PCM continuum of water with SMD's radii (but at least 2 Å for metals), then converged the lowest candidates, followed each saddle downhill to both its ends by relaxations in short steps, and gave the vibrations, by differences of its forces. Its basis is def2-SVP on H to F, and def2-TZVP on heavier atoms without the main groups' f functions, with diffuse functions on N, chalcogens and halogens. Every structure, vibration and energy here is from DFT or beyond. ", "energies": "Final energies are single points by PySCF, in the def2-TZVPD basis with density fitting, in SMD's continuum of water at 25 °C, with SMD18's radii for Br and I and at least 2 Å for each metal. Elements past Kr have def2's scalar-relativistic core potentials, and there is no other relativity, no spin–orbit coupling and no counterpoise correction. The second continuum is C-PCM, with 1.2 times the van der Waals radii (1.32 Å for H, and at least 2.4 Å for metals) and no surface tensions. The values in a vacuum are on the same structures. There most ions with two or more negative charges don't bind their last electrons, which only the basis holds in. CCSD(T) is a composite estimate of its basis limit in a vacuum, with ωB97M-V's solvation energy added: Hartree–Fock in quadruple zeta, MP2's correlation extrapolated from triple and quadruple zeta (both by PySCF), and Psi4's DLPNO-CCSD(T) less its local MP2 in triple zeta, with its normal cut-offs, but for a tight one on pairs and looser ones on triples. The bases are jun-cc-pV(n+d)Z for H, B to F and Al to Cl, cc-pwCVnZ for the d block, and aug-cc-pwCVnZ less its highest diffuse shell for the heavier p block, with core potentials from Cu on. The d block's outer cores and the heavier p block's d shells are correlated, and other cores are frozen. On 14 small reactions of ours, the local approximation was 0.014 eV (0.6% of their mean size) from canonical CCSD(T) on average, and at most 0.04 eV (3%), and bound every complex a little too weakly.", "charges_and_bond_orders": "Charges, Wiberg's bond orders (both in intrinsic atomic orbitals) and frontier levels are ωB97M-V's in SMD. Atoms are numbered by their lines in that point's own structure, and angles are in degrees.", "free_energies": "A free energy adds to each method's energy the zero-point and thermal terms of a rigid rotor and harmonic oscillator, with Grimme's free-rotor entropy for soft modes, at 1 mol/L. Each state is the lowest arrangement that was found for it, with no symmetry number or entropy of conformers, so values are for one bond. Changes of conformer and of hydrogen bonds, the moves of protons away from an intermediate's centre or within the reactants' and products' complexes, and a metal's uptake of water are all taken to be fast.", "barriers_and_rates": "The barrier is the largest rise in free energy along the path, from the separate reactants, their complex, or any intermediate that is reached before that rise's top. B3LYP-D4, with estimated thermal terms, judges which minima off the path are so reached. But where such a minimum seemed deep enough to raise the barrier, and its way in lay within about 30 kJ/mol of that top, ωB97M-V at 25 °C settles it for all methods. Every method's barrier is along the path that is lowest by ωB97M-V, which needn't be its own lowest. Rates are Eyring's, with no tunnelling or recrossing. The continuum is that of pure water at 25 °C at every temperature, which is a rough stand-in for a hot or concentrated bath, and its own entropy is counted in the energy. Bringing molecules together costs a gas's entropy here, so a barrier from the separate reactants probably grows too fast with temperature, by roughly 15 kJ/mol in 100 K, and these rates give no reliable activation energy."}, "known_errors": "These calculations missed their check against measurements, in every method. On 31 measured rates of molecules in water, ωB97M-V's barriers are 13 kJ/mol (17%) off on average, which is over a hundredfold in rate. It orders 49 of 53 clearly different pairs of molecules' rates rightly, but its differences are about as far off as the measured ones are large. Against 19 etch rates of Si, Ge and their compounds, each taken as one site's barrier, it's 27 kJ/mol (30%) off, and orders only 16 of 21 clear pairs rightly, so it doesn't predict selectivities. Its 22 activation energies are 30 kJ/mol (51%) too low on average. No molecule tested an oxidation, fluoride's attack on Si, or any bond of Si or Ge but Si–O, and nothing tested HfO₂, ZrO₂, a low-k film or any III–V compound but AlN. For Si–Si and Si–H bonds, ωB97M-V's barriers are 4 kJ/mol (5%) off on average against five etch rates of silicon, in baths with no oxidant. Water's own path also runs in such a bath, so a barrier above water's doesn't mean that this etchant slows the step. In our own tests, three new searches in place of the one, with an earlier and less thorough way of following them up, moved 102 barriers by 4 kJ/mol (6%) on average, 13 of them by over 10, and by at most 26. Converging and vibrating the structures again in a triple-zeta basis on every atom moved 21 smaller cases' barriers by 1.2 kJ/mol (1.4%) on average, and by at most 4. The forces leave out the grid's response. Adding it, on a finer grid, moved 34 structures' free energies by 0.3 kJ/mol on average (0.4% of a typical barrier), and by at most 3.", "separate_reactants": {"about": "The zero of every level is the cluster alone at 1 mol/L, and the etchant together with its waters at 1 mol/L, each in the continuum. That leaves out the coming together of C₄H₁₂N⁺ and OH⁻ from a dilute bath, whose free energy is +6 kJ/mol by ωB97M-V at 1 mol/L, from three waters round each.", "cluster": {"centre": "Si3", "centre's_charge": 0.69, "centre's_neighbours": [{"atoms": "Si3–H9", "group": "H, which leaves", "length_ang": 1.487, "bond_order": 0.92, "charge": -0.14}, {"atoms": "Si3–O2", "group": "O(Si)", "length_ang": 1.66, "bond_order": 0.72, "charge": -1.01, "hydrogen_bonds_accepted": 0, "angle_from_the_leaving_atom": 107}, {"atoms": "Si3–Si4", "group": "SiH₃", "length_ang": 2.354, "bond_order": 0.96, "charge": 0.35, "angle_from_the_leaving_atom": 109}, {"atoms": "Si3–Si5", "group": "SiH₃", "length_ang": 2.353, "bond_order": 0.96, "charge": 0.36, "angle_from_the_leaving_atom": 110}], "highest_filled_eV": -9.36, "lowest_empty_eV": 0.817}, "etchant_with_its_waters": {"molecules": "C₄H₁₂N⁺ + OH⁻ + 3 H₂O", "highest_filled_eV": -9.823}}, "mechanism": "associative: the centre takes a new group, and the bond breaks afterwards", "lowest_path_found": [{"point": "the reactants' complex", "molecules": "Si₄H₁₀O + C₄H₁₂N⁺ + OH⁻ + 3 H₂O", "free_energy_at_25_C_kJ_per_mol": {"ωB97M-V": 26.6, "PBE0-D3(BJ)": 26.0, "r²SCAN-D4": 27.9, "LC-ωPBE-D3(BJ)": 25.4, "ωB97M-V in C-PCM": 33.6}, "energy_without_thermal_terms_by_ωB97M-V_kJ_per_mol": -30.4, "centre": "Si3", "centre's_charge": 0.65, "centre's_neighbours": [{"atoms": "Si3–H6", "group": "H, which leaves", "length_ang": 1.482, "bond_order": 0.92, "charge": -0.13}, {"atoms": "Si3–O2", "group": "O(Si)", "length_ang": 1.671, "bond_order": 0.7, "charge": -0.99, "hydrogen_bonds_accepted": 1, "angle_from_the_leaving_atom": 107}, {"atoms": "Si3–Si4", "group": "SiH₃", "length_ang": 2.35, "bond_order": 0.97, "charge": 0.37, "angle_from_the_leaving_atom": 111}, {"atoms": "Si3–Si5", "group": "SiH₃", "length_ang": 2.354, "bond_order": 0.97, "charge": 0.36, "angle_from_the_leaving_atom": 109}], "imaginary_modes_counted_as_real_per_cm": ["10i"]}, {"point": "saddle 1", "what": "Between the two ends of its descents, Si3–O7 forms and H41 moves from O7 to O14.", "unstable_mode_per_cm": "458i", "that_mode_mostly_changes": ["O14–H41", "O7–H41"], "free_energy_at_25_C_kJ_per_mol": {"ωB97M-V": 26.7, "PBE0-D3(BJ)": 29.8, "r²SCAN-D4": 27.1, "LC-ωPBE-D3(BJ)": 28.8, "ωB97M-V in C-PCM": 20.5}, "energy_without_thermal_terms_by_ωB97M-V_kJ_per_mol": -31.7, "centre": "Si3", "centre's_charge": 0.66, "centre's_neighbours": [{"atoms": "Si3–H6", "group": "H, which leaves", "length_ang": 1.477, "bond_order": 0.92, "charge": -0.14}, {"atoms": "Si3–O2", "group": "O(Si)", "length_ang": 1.696, "bond_order": 0.64, "charge": -1.02, "hydrogen_bonds_accepted": 0, "angle_from_the_leaving_atom": 101}, {"atoms": "Si3–Si4", "group": "SiH₃", "length_ang": 2.344, "bond_order": 0.96, "charge": 0.37, "angle_from_the_leaving_atom": 114}, {"atoms": "Si3–Si5", "group": "SiH₃", "length_ang": 2.343, "bond_order": 0.96, "charge": 0.35, "angle_from_the_leaving_atom": 115}, {"atoms": "Si3–O7", "group": "OH₂", "length_ang": 2.545, "bond_order": 0.13, "charge": -0.81, "hydrogen_bonds_accepted": 1, "angle_from_the_leaving_atom": 73}], "other_changing_bonds": [{"atoms": "O7–H41", "length_ang": 1.143, "bond_order": 0.5}, {"atoms": "O14–H41", "length_ang": 1.296, "bond_order": 0.37}]}, {"point": "intermediate 1", "what": "an adduct", "molecules": "Si₄H₁₁O₂⁻ + C₄H₁₂N⁺ + 3 H₂O", "free_energy_at_25_C_kJ_per_mol": {"ωB97M-V": -1.5, "PBE0-D3(BJ)": 6.7, "r²SCAN-D4": 7.3, "LC-ωPBE-D3(BJ)": 3.4, "ωB97M-V in C-PCM": -11.1}, "energy_without_thermal_terms_by_ωB97M-V_kJ_per_mol": -74.3, "centre": "Si3", "centre's_charge": 0.71, "centre's_neighbours": [{"atoms": "Si3–H6", "group": "H, which leaves", "length_ang": 1.481, "bond_order": 0.9, "charge": -0.17}, {"atoms": "Si3–O2", "group": "O(Si)", "length_ang": 1.893, "bond_order": 0.42, "charge": -1.02, "hydrogen_bonds_accepted": 1, "angle_from_the_leaving_atom": 87}, {"atoms": "Si3–Si4", "group": "SiH₃", "length_ang": 2.357, "bond_order": 0.94, "charge": 0.32, "angle_from_the_leaving_atom": 121}, {"atoms": "Si3–Si5", "group": "SiH₃", "length_ang": 2.355, "bond_order": 0.94, "charge": 0.32, "angle_from_the_leaving_atom": 118}, {"atoms": "Si3–O7", "group": "OH", "length_ang": 1.856, "bond_order": 0.47, "charge": -0.92, "hydrogen_bonds_accepted": 1, "angle_from_the_leaving_atom": 87}]}, {"point": "held point 1", "what": "No lower saddle was found for this part, in which Si3–H6 breaks. In its place this is the structure relaxed with Si3–H6 held apart, from which DFT falls to the bonded side when it's let go.", "force_left_on_that_bond_eV_per_ang": 0.08, "free_energy_at_25_C_kJ_per_mol": {"ωB97M-V": 33.4, "PBE0-D3(BJ)": 35.8, "r²SCAN-D4": 31.4, "LC-ωPBE-D3(BJ)": 41.9, "ωB97M-V in C-PCM": 23.3}, "energy_without_thermal_terms_by_ωB97M-V_kJ_per_mol": -30.3, "centre": "Si3", "centre's_charge": 1.06, "centre's_neighbours": [{"atoms": "Si3–H6", "group": "H, which leaves", "length_ang": 3.017, "bond_order": 0.05, "charge": -0.55}, {"atoms": "Si3–O2", "group": "O(Si)", "length_ang": 1.663, "bond_order": 0.7, "charge": -1.01, "hydrogen_bonds_accepted": 0, "angle_from_the_leaving_atom": 172}, {"atoms": "Si3–Si4", "group": "SiH₃", "length_ang": 2.359, "bond_order": 0.92, "charge": 0.31, "angle_from_the_leaving_atom": 70}, {"atoms": "Si3–Si5", "group": "SiH₃", "length_ang": 2.358, "bond_order": 0.92, "charge": 0.31, "angle_from_the_leaving_atom": 69}, {"atoms": "Si3–O14", "group": "OH", "length_ang": 1.653, "bond_order": 0.75, "charge": -0.93, "hydrogen_bonds_accepted": 0, "angle_from_the_leaving_atom": 84}]}, {"point": "intermediate 2", "what": "an intermediate with the bond broken and a new group on the centre", "molecules": "Si₄H₁₀O₂ + C₄H₁₂N⁺ + H⁻ + 3 H₂O", "free_energy_at_25_C_kJ_per_mol": {"ωB97M-V": 18.1, "PBE0-D3(BJ)": 16.7, "r²SCAN-D4": 11.0, "LC-ωPBE-D3(BJ)": 23.1, "ωB97M-V in C-PCM": 11.2}, "energy_without_thermal_terms_by_ωB97M-V_kJ_per_mol": -33.8, "centre": "Si3", "centre's_charge": 1.06, "centre's_neighbours": [{"atoms": "Si3–H6", "group": "H, which leaves", "length_ang": 3.467, "bond_order": 0, "charge": -0.48}, {"atoms": "Si3–O2", "group": "O(Si)", "length_ang": 1.656, "bond_order": 0.69, "charge": -1.01, "hydrogen_bonds_accepted": 0, "angle_from_the_leaving_atom": 99}, {"atoms": "Si3–Si4", "group": "SiH₃", "length_ang": 2.362, "bond_order": 0.91, "charge": 0.3, "angle_from_the_leaving_atom": 86}, {"atoms": "Si3–Si5", "group": "SiH₃", "length_ang": 2.35, "bond_order": 0.94, "charge": 0.34, "angle_from_the_leaving_atom": 140}, {"atoms": "Si3–O7", "group": "OH", "length_ang": 1.634, "bond_order": 0.82, "charge": -0.92, "hydrogen_bonds_accepted": 1, "angle_from_the_leaving_atom": 34}]}, {"point": "saddle 2", "what": "Between the two ends of its descents, H25 moves from O7 to H6.", "unstable_mode_per_cm": "423i", "that_mode_mostly_changes": ["H6–H25", "O7–H25"], "free_energy_at_25_C_kJ_per_mol": {"ωB97M-V": 15.7, "PBE0-D3(BJ)": 13.9, "r²SCAN-D4": 7.3, "LC-ωPBE-D3(BJ)": 20.8, "ωB97M-V in C-PCM": 9.0}, "energy_without_thermal_terms_by_ωB97M-V_kJ_per_mol": -32.8, "note": "By ωB97M-V, with the thermal terms, it lies under a neighbouring minimum, and so is no barrier from that side.", "centre": "Si3", "centre's_charge": 1.06, "centre's_neighbours": [{"atoms": "Si3–H6", "group": "H, which leaves", "length_ang": 3.444, "bond_order": 0, "charge": -0.46}, {"atoms": "Si3–O2", "group": "O(Si)", "length_ang": 1.657, "bond_order": 0.69, "charge": -1.01, "hydrogen_bonds_accepted": 0, "angle_from_the_leaving_atom": 99}, {"atoms": "Si3–Si4", "group": "SiH₃", "length_ang": 2.363, "bond_order": 0.91, "charge": 0.3, "angle_from_the_leaving_atom": 87}, {"atoms": "Si3–Si5", "group": "SiH₃", "length_ang": 2.351, "bond_order": 0.93, "charge": 0.33, "angle_from_the_leaving_atom": 140}, {"atoms": "Si3–O7", "group": "OH", "length_ang": 1.63, "bond_order": 0.83, "charge": -0.93, "hydrogen_bonds_accepted": 1, "angle_from_the_leaving_atom": 34}], "other_changing_bonds": [{"atoms": "H6–H25", "length_ang": 1.168, "bond_order": 0.34}, {"atoms": "O7–H25", "length_ang": 1.108, "bond_order": 0.52}]}, {"point": "the products' complex", "molecules": "Si₄H₉O₂⁻ + C₄H₁₂N⁺ + H₂ + 3 H₂O", "free_energy_at_25_C_kJ_per_mol": {"ωB97M-V": -91.2, "PBE0-D3(BJ)": -82.4, "r²SCAN-D4": -94.2, "LC-ωPBE-D3(BJ)": -85.1, "ωB97M-V in C-PCM": -101.4}, "energy_without_thermal_terms_by_ωB97M-V_kJ_per_mol": -132.5, "centre": "Si3", "centre's_charge": 1.09, "centre's_neighbours": [{"atoms": "Si3–H6", "group": "H₂, which leaves", "length_ang": 4.342, "bond_order": 0, "charge": 0.0}, {"atoms": "Si3–O2", "group": "O(Si)", "length_ang": 1.672, "bond_order": 0.66, "charge": -1.02, "hydrogen_bonds_accepted": 0}, {"atoms": "Si3–Si4", "group": "SiH₃", "length_ang": 2.363, "bond_order": 0.9, "charge": 0.28}, {"atoms": "Si3–Si5", "group": "SiH₃", "length_ang": 2.37, "bond_order": 0.89, "charge": 0.26}, {"atoms": "Si3–O7", "group": "O", "length_ang": 1.595, "bond_order": 0.97, "charge": -1.05, "hydrogen_bonds_accepted": 2}], "imaginary_modes_counted_as_real_per_cm": ["57i"]}], "barrier": {"at_25_C_kJ_per_mol": {"ωB97M-V": 34.9, "PBE0-D3(BJ)": 35.8, "r²SCAN-D4": 31.4, "LC-ωPBE-D3(BJ)": 41.9, "ωB97M-V in C-PCM": 34.5}, "range_over_the_methods_kJ_per_mol": 10.5, "that_range_as_percent_of_ωB97M-V's_barrier": 30, "by_ωB97M-V_it_runs": "from intermediate 1 to held point 1", "its_parts_by_ωB97M-V_kJ_per_mol": {"energy_in_a_vacuum": 53.8, "the_continuum": -9.8, "zero_point_energy": -12.3, "thermal_enthalpy": -2.9, "minus_T_times_entropy": 6.1}, "the_same_rise_by_the_structures'_B3LYP-D4_kJ_per_mol": 35.0}, "rates": [{"celsius": 25, "barrier_by_ωB97M-V_kJ_per_mol": 34.9, "log10_of_the_rate_per_second_with_1_mol_per_L_of_etchant_with_its_parts_together": {"ωB97M-V": 6.7, "PBE0-D3(BJ)": 6.5, "r²SCAN-D4": 7.3, "LC-ωPBE-D3(BJ)": 5.5, "ωB97M-V in C-PCM": 6.8}}, {"celsius": 80, "barrier_by_ωB97M-V_kJ_per_mol": 44.9, "log10_of_the_rate_per_second_with_1_mol_per_L_of_etchant_with_its_parts_together": {"ωB97M-V": 6.2, "PBE0-D3(BJ)": 5.9, "r²SCAN-D4": 6.5, "LC-ωPBE-D3(BJ)": 5.0, "ωB97M-V in C-PCM": 6.5}}], "net_reaction": {"about": "That bond's reaction with the neutral reagent, between separate molecules in the continuum with no explicit water, each at 1 mol/L but for water, which is pure. Against eight measured equilibria, ωB97M-V's net reactions are 28 kJ/mol (109%) too favourable for the four in which HF replaces a borate's OH, and 6 (47%) off on average for the rest.", "smiles": "O + [SiH3]O[SiH]([SiH3])[SiH3] >> O[Si]([SiH3])([SiH3])O[SiH3] + [H][H]", "free_energy_at_25_C_kJ_per_mol": {"ωB97M-V": -73.6, "PBE0-D3(BJ)": -65.1, "r²SCAN-D4": -77.5, "LC-ωPBE-D3(BJ)": -69.0, "CCSD(T)": -71.5, "ωB97M-V in C-PCM": -81.1}, "energy_without_thermal_terms_by_ωB97M-V_kJ_per_mol": -61.5}, "starts_in_the_search": 7521, "doubts": ["Some of these results are doubtful; see the notes after them."], "series": ["Si–H, with SiH₃ or OSiH₃ on the centre, in which what changes is the number of OSiH₃ groups on the centre", "Si(OSiH₃)(SiH₃)₂–H with each etchant"], "structures_ang": {"the separate cluster": ["Si -1.988 0.115 1.607", "O -0.361 0.259 1.408", "Si 0.910 0.146 0.347", "Si 0.977 -1.999 -0.621", "Si 0.717 1.803 -1.314", "H -2.421 -1.257 1.243", "H -2.692 1.095 0.742", "H -2.300 0.384 3.029", "H 2.152 0.371 1.133", "H 2.162 -2.101 -1.514", "H 1.068 -3.056 0.421", "H -0.248 -2.240 -1.430", "H 0.690 3.165 -0.717", "H -0.537 1.604 -2.089", "H 1.871 1.711 -2.247"], "the reactants' complex": ["Si -0.083 -3.246 0.291", "O -0.729 -1.751 0.576", "Si -2.055 -0.814 0.183", "Si -3.749 -1.214 1.763", "Si -2.809 -1.302 -1.993", "H -1.611 0.599 0.242", "O 0.416 -0.387 2.976", "C 1.064 0.145 -2.151", "N 2.347 0.494 -1.460", "C 2.686 1.929 -1.731", "C 2.191 0.288 0.017", "C 3.446 -0.386 -1.974", "O -0.219 2.127 2.553", "O -2.774 2.150 3.053", "O -0.339 3.268 0.204", "H -0.753 -4.256 1.143", "H -0.270 -3.597 -1.138", "H 1.359 -3.179 0.619", "H -4.231 -2.615 1.626", "H -4.895 -0.296 1.532", "H -3.247 -1.027 3.150", "H -1.746 -1.072 -3.006", "H -3.255 -2.717 -2.088", "H -3.965 -0.418 -2.301", "H 0.122 -0.857 2.178", "H 1.193 0.304 -3.228", "H 0.833 -0.906 -1.948", "H 0.271 0.793 -1.763", "H 3.633 2.163 -1.229", "H 1.879 2.557 -1.335", "H 2.783 2.065 -2.814", "H 1.366 0.913 0.372", "H 1.973 -0.770 0.198", "H 3.129 0.573 0.509", "H 3.551 -0.218 -3.053", "H 4.374 -0.124 -1.454", "H 3.176 -1.430 -1.774", "H 0.272 2.691 3.168", "H 0.186 0.585 2.806", "H -1.767 2.141 2.894", "H -2.934 1.428 3.676", "H -0.273 2.820 1.115", "H -0.547 2.547 -0.407"], "saddle 1": ["Si 3.720 0.185 -0.803", "O 2.161 0.629 -0.584", "Si 0.704 0.896 -1.411", "Si 1.075 2.740 -2.810", "Si 0.253 -1.085 -2.578", "H -0.215 1.176 -0.289", "O -1.602 1.269 -2.420", "C 0.994 -0.390 2.708", "N 0.304 -1.667 2.331", "C 0.120 -2.517 3.552", "C 1.141 -2.406 1.330", "C -1.035 -1.355 1.732", "O -3.264 -0.296 -0.866", "O -2.556 3.199 -1.277", "O -3.295 1.924 0.876", "H 4.095 0.259 -2.239", "H 4.601 1.091 -0.025", "H 3.927 -1.207 -0.329", "H 0.688 2.445 -4.216", "H 0.310 3.937 -2.367", "H 2.518 3.123 -2.822", "H 1.454 -1.974 -2.566", "H -0.075 -0.818 -4.004", "H -0.863 -1.862 -1.980", "H -1.725 1.358 -3.375", "H 0.371 0.139 3.438", "H 1.969 -0.639 3.145", "H 1.126 0.213 1.803", "H -0.496 -1.964 4.270", "H 1.107 -2.732 3.978", "H -0.380 -3.447 3.256", "H 2.107 -2.643 1.790", "H 0.615 -3.324 1.043", "H 1.289 -1.760 0.459", "H -0.884 -0.734 0.844", "H -1.524 -2.298 1.460", "H -1.631 -0.814 2.476", "H -3.378 0.387 -0.169", "H -2.671 0.157 -1.513", "H -1.850 3.845 -1.134", "H -2.033 2.204 -1.923", "H -3.010 2.485 0.075", "H -4.161 2.272 1.135"], "intermediate 1": ["Si -2.223 1.932 -0.671", "O -0.846 1.307 -0.067", "Si 0.999 1.715 -0.177", "Si 0.656 3.541 1.273", "Si 1.005 1.993 -2.516", "H 1.246 0.355 0.354", "O 2.840 1.945 -0.137", "C -0.589 -1.683 -1.854", "N -0.895 -2.693 -0.789", "C -0.938 -4.064 -1.394", "C -2.224 -2.377 -0.172", "C 0.169 -2.647 0.267", "O 1.515 -0.438 3.360", "O -1.054 0.185 2.387", "O 3.607 1.118 2.289", "H -3.240 2.070 0.408", "H -2.014 3.277 -1.276", "H -2.805 1.054 -1.725", "H 1.662 4.631 1.095", "H 0.774 3.106 2.697", "H -0.691 4.171 1.146", "H -0.329 1.942 -3.182", "H 1.834 0.928 -3.154", "H 1.630 3.292 -2.907", "H 3.153 2.835 -0.360", "H 0.397 -1.910 -2.276", "H -1.362 -1.749 -2.629", "H -0.592 -0.689 -1.395", "H -1.155 -4.788 -0.601", "H -1.726 -4.083 -2.157", "H 0.038 -4.274 -1.847", "H -2.169 -1.380 0.279", "H -2.440 -3.130 0.594", "H -2.988 -2.400 -0.959", "H -0.079 -3.383 1.041", "H 0.197 -1.638 0.690", "H 1.131 -2.890 -0.199", "H 0.652 -0.165 2.977", "H 2.191 0.146 2.949", "H -1.441 0.877 2.943", "H -1.011 0.584 1.479", "H 3.368 1.469 1.384", "H 3.747 1.906 2.834"], "held point 1": ["Si -1.464 -1.811 3.469", "O -2.096 -1.073 2.140", "Si -1.918 0.297 1.216", "Si -3.360 1.960 2.064", "Si -2.455 -0.355 -0.985", "H -1.955 2.682 -0.633", "O -0.960 2.793 -2.879", "C 0.802 -2.523 -0.328", "N 2.061 -1.732 -0.518", "C 1.741 -0.427 -1.185", "C 2.689 -1.468 0.818", "C 3.013 -2.509 -1.376", "O 1.640 2.916 -2.053", "O -0.332 0.707 1.443", "O 0.243 3.097 0.404", "H -2.332 -2.965 3.802", "H -1.426 -0.872 4.618", "H -0.089 -2.291 3.190", "H -3.962 1.509 3.356", "H -2.648 3.236 2.344", "H -4.487 2.237 1.135", "H -2.691 -1.831 -1.038", "H -3.710 0.300 -1.441", "H -1.381 -0.060 -1.966", "H -1.403 2.733 -1.961", "H 0.334 -2.677 -1.307", "H 0.135 -1.960 0.333", "H 1.061 -3.484 0.131", "H 1.283 -0.637 -2.158", "H 2.673 0.135 -1.313", "H 1.044 0.127 -0.548", "H 3.608 -0.891 0.662", "H 1.979 -0.901 1.429", "H 2.918 -2.431 1.291", "H 3.240 -3.457 -0.874", "H 2.535 -2.695 -2.345", "H 3.926 -1.917 -1.507", "H 0.732 2.879 -2.452", "H 2.016 3.754 -2.361", "H -1.169 1.945 -3.302", "H -0.019 1.581 1.077", "H 0.857 3.060 -0.362", "H -0.673 3.017 -0.029"], "intermediate 2": ["Si -1.169 2.665 -1.486", "O -1.464 1.196 -0.815", "Si -2.064 -0.341 -0.952", "Si -2.945 -0.582 -3.130", "Si -3.670 -0.595 0.745", "H 0.777 -1.899 -2.185", "O -0.904 -1.457 -0.673", "C 1.828 2.374 1.939", "N 1.552 0.901 1.906", "C 1.840 0.369 0.534", "C 0.113 0.656 2.250", "C 2.429 0.205 2.902", "O 0.235 -3.042 1.301", "O 2.322 -3.137 -0.620", "O 1.118 0.377 -3.233", "H -2.044 3.676 -0.844", "H 0.247 3.031 -1.258", "H -1.453 2.628 -2.943", "H -3.492 -1.953 -3.320", "H -4.048 0.389 -3.373", "H -1.901 -0.353 -4.167", "H -4.741 0.432 0.626", "H -4.312 -1.936 0.680", "H -3.039 -0.448 2.086", "H -0.127 -1.649 -1.398", "H 1.182 2.865 1.202", "H 1.611 2.747 2.947", "H 2.883 2.536 1.690", "H 1.181 0.872 -0.181", "H 1.646 -0.707 0.532", "H 2.891 0.572 0.297", "H -0.075 -0.422 2.211", "H -0.512 1.176 1.517", "H -0.073 1.042 3.259", "H 2.210 -0.869 2.866", "H 3.476 0.391 2.635", "H 2.210 0.606 3.899", "H -0.299 -2.450 0.726", "H 1.034 -3.190 0.750", "H 1.735 -2.659 -1.277", "H 2.500 -3.996 -1.032", "H 0.332 0.507 -3.784", "H 0.981 -0.524 -2.826"], "saddle 2": ["Si -1.178 2.660 -1.473", "O -1.463 1.186 -0.812", "Si -2.060 -0.353 -0.952", "Si -2.950 -0.578 -3.129", "Si -3.670 -0.603 0.743", "H 0.766 -1.899 -2.172", "O -0.901 -1.468 -0.684", "C 1.840 2.373 1.932", "N 1.555 0.902 1.902", "C 1.849 0.363 0.534", "C 0.112 0.667 2.238", "C 2.420 0.202 2.907", "O 0.227 -3.026 1.301", "O 2.332 -3.134 -0.611", "O 1.118 0.382 -3.237", "H -2.051 3.665 -0.818", "H 0.239 3.030 -1.252", "H -1.470 2.635 -2.928", "H -3.508 -1.944 -3.326", "H -4.048 0.401 -3.366", "H -1.909 -0.352 -4.170", "H -4.748 0.417 0.616", "H -4.306 -1.948 0.687", "H -3.045 -0.445 2.085", "H -0.100 -1.662 -1.424", "H 1.201 2.864 1.189", "H 1.618 2.751 2.937", "H 2.897 2.528 1.689", "H 1.196 0.866 -0.187", "H 1.650 -0.713 0.535", "H 2.902 0.560 0.303", "H -0.083 -0.410 2.198", "H -0.505 1.190 1.502", "H -0.076 1.055 3.246", "H 2.192 -0.870 2.872", "H 3.470 0.378 2.646", "H 2.199 0.608 3.901", "H -0.299 -2.441 0.710", "H 1.033 -3.179 0.764", "H 1.742 -2.660 -1.264", "H 2.504 -3.996 -1.019", "H 0.330 0.512 -3.786", "H 0.979 -0.514 -2.825"], "the products' complex": ["Si 1.750 -1.521 -2.597", "O 0.763 -1.664 -1.299", "Si 0.623 -2.113 0.306", "Si -0.197 -4.328 0.238", "Si 2.813 -2.060 1.212", "H -2.578 -1.661 -2.592", "O -0.340 -1.140 1.123", "C -0.871 2.752 0.581", "N -0.134 2.407 -0.678", "C 0.046 3.642 -1.506", "C 1.209 1.837 -0.330", "C -0.924 1.394 -1.452", "O -2.895 -0.675 1.112", "O -2.382 0.834 3.442", "O 0.392 0.396 3.096", "H 1.171 -0.523 -3.528", "H 3.100 -1.071 -2.171", "H 1.879 -2.823 -3.299", "H -0.271 -4.934 1.599", "H -1.571 -4.384 -0.341", "H 0.664 -5.224 -0.589", "H 2.819 -2.535 2.625", "H 3.769 -2.924 0.459", "H 3.378 -0.680 1.209", "H -3.356 -1.507 1.291", "H -0.277 3.483 1.143", "H -1.844 3.178 0.308", "H -1.006 1.838 1.168", "H 0.620 4.372 -0.923", "H 0.587 3.372 -2.421", "H -0.945 4.043 -1.753", "H 1.734 1.593 -1.261", "H 1.057 0.937 0.274", "H 1.769 2.590 0.237", "H -1.027 0.494 -0.839", "H -0.381 1.164 -2.376", "H -1.906 1.823 -1.682", "H -2.230 -1.526 -1.929", "H -1.914 -0.919 1.066", "H -2.668 0.320 2.654", "H -1.402 0.760 3.410", "H 0.811 1.176 2.706", "H 0.162 -0.195 2.308"]}, "notes_on_the_results": {"doubts": ["The highest point of the climb is held point 1, and no saddle, so the barrier is only a rough one."]}, "run_times": ["search by a learned potential (OrbMol-v2) plus a model of solvation (43 atoms): 836 s on 32 vCPUs (AMD EPYC).", "convergence of saddles, with the descents to their ends, by B3LYP-D4 in C-PCM water, in PySCF, 3 runs (43 atoms): 2,330 to 2,697 s each on 16 vCPUs (AMD EPYC, Intel Xeon).", "relaxation of the lowest candidates by B3LYP-D4 in C-PCM water, in PySCF, 5 runs (43 atoms): 90 to 3,807 s each on 16 vCPUs (AMD EPYC, Intel Xeon).", "vibrations by B3LYP-D4 in C-PCM water, in PySCF, 14 runs (43 atoms): 1,011 to 1,610 s each on 32 vCPUs (AMD EPYC, Intel Xeon).", "search by a learned potential (OrbMol-v2) plus a model of solvation, 3 runs (15 to 28 atoms): 137 to 2,044 s each on 16 vCPUs (AMD EPYC).", "relaxation of the lowest candidates by B3LYP-D4 in C-PCM water, in PySCF, 4 runs (2 to 16 atoms): 12 to 224 s each on 4 vCPUs (AMD EPYC).", "vibrations by B3LYP-D4 in C-PCM water, in PySCF, 3 runs (15 to 28 atoms): 168 to 659 s each on 16 vCPUs (AMD EPYC, Intel Xeon).", "relaxation of the lowest candidates by B3LYP-D4 in C-PCM water, in PySCF (28 atoms): 419 s on 8 vCPUs (AMD EPYC).", "search by a learned potential (OrbMol-v2) plus a model of solvation, 2 runs (2 to 3 atoms): 10 to 13 s each on 4 vCPUs (AMD EPYC).", "vibrations by B3LYP-D4 in C-PCM water, in PySCF, 2 runs (2 to 3 atoms): 4 to 7 s each on 4 vCPUs (AMD EPYC).", "def2-TZVPD single points in PySCF, in four functionals in SMD water, and in ωB97M-V also in C-PCM and a vacuum, 7 runs (43 atoms): 1,604 to 2,377 s each on 8 vCPUs (AMD EPYC, Intel Xeon).", "def2-TZVPD single points in PySCF, in four functionals in SMD water, and in ωB97M-V also in C-PCM and a vacuum, 5 runs (2 to 28 atoms): 5 to 758 s each on 4 vCPUs (AMD EPYC)."]}